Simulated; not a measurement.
{"formula": "Mg2InTi3S8", "space_group": "R-3m", "property": "orbital make-up of the electronic states", "method": {"name": "r²SCAN, with Löwdin's projections of the states", "program": "our DFT code", "known_error": "In our tests on 61 crystals, our DFT code and VASP agreed within 0.05 eV on a centre and 1 point on a share nine times in ten, but another choice of orbitals often changes a share by 10 to 60% of itself, and typically moves a centre by 0.1 eV, or by 0.3 for an early metal's d and 0.7 for a metal's p."}, "notes": ["Our DFT code projects the states on free atoms' orbitals, made orthogonal by Löwdin's method, and our own script averages over energy, so counts and shares are approximate.", "A shell's centre is the mean energy of the middle 80% of its filled states, over all its element's atoms, and its marks are the means around their 10% and 90% points. Its count includes its share of the bonds, so a formally empty shell has one too.", "Energies are from the Fermi level, and states are counted down to −17 eV. A shell may have gaps between its marks, so its centre is a mean and needn't be a level. Weight in a distant band can pull a mark far out, and the centre too.", "Densities of states are of both spins, and are converged to about 5%, except beside narrow peaks and in dips. Those at the Fermi level are averaged over about 0.1 eV, so beside a steep edge they take in its tail.", "The rest of the states lies in shells that aren't named, such as most elements' outer s, or in no orbital, as between the atoms. Most metals' empty p shells aren't projected on, so their neighbours' counts and shares take in part of that weight.", "These states are calculated without spin–orbit coupling, which would split In 5p.", "The remaining notes are on the crystal's structure and ground state.", "r²SCAN can give a metal moments that are too large, or that the real one lacks, and can choose the wrong order."], "caution": "The crystal's structure or ground state is in some doubt; see the notes after the results.", "values": {"filled_shells": {"In 5s": {"electrons_per_atom": 1.0, "centre_eV": -7.29, "lower_mark_eV": -14.1, "upper_mark_eV": -2.5}, "In 5p": {"electrons_per_atom": 1.6, "centre_eV": null, "lower_mark_eV": null, "upper_mark_eV": -3.2}, "Ti 3d": {"electrons_per_atom": 2.6, "centre_eV": -2.72, "lower_mark_eV": null, "upper_mark_eV": -0.2}, "S 3p": {"electrons_per_atom": 4.9, "centre_eV": -3.68, "lower_mark_eV": -5.4, "upper_mark_eV": -2.1}}, "states_at_the_fermi_level_per_eV_per_atom": 0.13, "mean_states_per_eV_per_atom_in_ranges_from_the_fermi_level": {"−1.5 to 0 eV": 0.14, "−0.3 to 0 eV": 0.53, "0 to 0.3 eV": 0.089, "0 to 1.5 eV": 0.53}, "shares_at_the_fermi_level_percent": {"Ti 3d": 84, "S 3p": 11, "In 5s": 1, "the rest": 3}, "states_at_the_fermi_level_per_eV_per_atom_of_its_element": {"In 5s": 0.012, "In 5p": 0.004, "Ti 3d": 0.51, "S 3p": 0.026}}, "structure": {"cell": {"a": 7.337, "c": 18.586}, "sites": [["Mg", "6c", 0, 0, 0.373], ["In", "3a", 0, 0, 0], ["Ti", "9d", 0.5, 0, 0.5], ["S", "6c", 0, 0, 0.2407], ["S", "18h", 0.1577, 0.8423, 0.0907]], "relaxed_in": "r²SCAN", "starting_structure": "a calculated one from the Materials Project"}, "ground_state": {"method": "r²SCAN", "program": "our DFT code", "energy_above_hull_meV_per_atom": 70, "magnetic_order": "antiferromagnetic", "kind_of_order_is_decided_in_this_method": false}, "notes_on_the_results": {"notes": ["Part of In 5p lies far down, among the s bands, which pull its lower mark down to −13.8 eV, and can pull its centre too, which comes out at −7.94 eV, so neither is given as a value.", "Part of Ti 3d lies far down, among the s bands, which pull its lower mark down to −7.4 eV, so that isn't given as a value.", "Within 1.5 eV of the Fermi level the density of states, per eV and atom and averaged over about 0.1 eV, is highest (1.03) at +1.35 eV. It stays above half of that from +0.98 to +1.48 eV. Unaveraged, it is under 0.002, as in a gap or a very light band, from about −1.51 to −0.71 eV.", "The remaining notes are on the crystal's structure and ground state.", "The magnetic order is undecided, since the lowest states are too close to rank with confidence.", "In its magnetic order, a distortion strains the crystal by up to 0.6% and shifts atoms by up to 0.06 Å, which is averaged out in the structure that is given.", "The ground state's bands, in r²SCAN, touch or overlap only slightly, and that functional can close a real gap."]}, "run_times": {"this_property": ["Our DFT code, r²SCAN single point with density of states (28 atoms, 108 k-points, 726-point k-mesh for the density of states, spin-polarised): 4.9 min on 16 vCPUs (AMD EPYC)."]}}